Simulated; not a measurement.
{"formula": "Bi4Se3", "space_group": "R-3m", "property": "Seebeck coefficient against doping and temperature", "of": {"carriers": "holes"}, "method": {"name": "Boltzmann equation at a constant relaxation time, on r²SCAN's bands with spin–orbit coupling and without rVV10", "program": "The DFT code and BoltzTraP2 26.3.1", "known_error": "In our tests on six undoped semimetals at 300 K, it had the wrong sign in four, and missed the measured coefficients by 9 to 177 μV/K. Our only test on a doped crystal whose bands overlap by over 0.1 eV in r²SCAN was Cu₃SbSe₄, which is really a semiconductor, and there it missed measured coefficients by up to 340 μV/K. Our checks add no k-points between the lines that a note describes, so a value can occasionally be off by several times what they show, above all where many bands cross near an edge, as in a supercell."}, "notes": ["Each mass is that of one parabolic band with as many holes and the same conductivity or Seebeck coefficient. Those are of the holes alone, and count the undoped crystal's own among them.", "The values without an axis are for grains of all orientations side by side.", "While one sign of carrier conducts, the coefficient depends on how the relaxation time changes with energy, and not on its length. The second set of values has scattering in proportion to the density of states, which in doped crystals missed measurements by more, nearly always falling short, and sometimes had the wrong sign. Among undoped semimetals it had the measured sign in CoSi, NbP, NbAs and TaAs, but on r²SCAN's bands not in Fe₂VAl.", "Doping only moves the Fermi level in the static crystal's bands, which is crude at 10²¹ per cm³. Phonon drag and polarons are left out, and whether the crystal can be so doped or so heated isn't calculated."], "caution": "Some of these results are doubtful; see the notes after them.", "structure": {"cell": {"a": 4.269, "c": 40.78}, "sites": [["Bi", "6c", 0, 0, 0.1456], ["Bi", "6c", 0, 0, 0.2879], ["Se", "3a", 0, 0, 0], ["Se", "6c", 0, 0, 0.4156]], "relaxed_in": "r²SCAN+rVV10", "starting_structure": "a measured one from the Crystallography Open Database"}, "values": {"net_doping_per_cm3": [1e+18, 1e+19, 1e+20, 1e+21], "seebeck_coefficient_microvolt_per_K": {"300 K": [-48, -48, -41, 15], "600 K": [-75, -74, -51, 32], "900 K": [-73, -72, -55, 40]}, "seebeck_coefficient_with_scattering_by_density_of_states_microvolt_per_K": {"300 K": [10, 9, 9, -19], "600 K": [12, 12, 2, -53], "900 K": [3, 2, -7, -58]}, "seebeck_coefficient_by_axis_microvolt_per_K": {"a": {"300 K": [-42, -42, -33, 14], "600 K": [-64, -63, -40, 31], "900 K": [-62, -60, -43, 39]}, "c": {"300 K": [-78, -80, -98, 22], "600 K": [-126, -127, -124, 42], "900 K": [-131, -131, -123, 45]}}, "conductivity_over_relaxation_time_1e18_per_ohm_m_s": {"300 K": [33, 32, 22, 45], "600 K": [32, 32, 26, 41], "900 K": [35, 35, 32, 39]}, "conductivity_over_relaxation_time_by_axis_1e18_per_ohm_m_s": {"a": {"300 K": [40, 39, 29, 60], "600 K": [40, 40, 33, 55], "900 K": [44, 44, 40, 52]}, "c": {"300 K": [17, 16, 7.9, 16], "600 K": [17, 16, 10, 14], "900 K": [18, 18, 14, 13]}}, "undoped_seebeck_coefficient_microvolt_per_K": {"300 K": -48, "600 K": -75, "900 K": -74}, "undoped_seebeck_coefficient_with_scattering_by_density_of_states_microvolt_per_K": {"300 K": 10, "600 K": 13, "900 K": 3}, "undoped_seebeck_coefficient_by_axis_microvolt_per_K": {"a": {"300 K": -42, "600 K": -64, "900 K": -62}, "c": {"300 K": -78, "600 K": -126, "900 K": -131}}, "undoped_conductivity_over_relaxation_time_1e18_per_ohm_m_s": {"300 K": 33, "600 K": 33, "900 K": 35}, "undoped_conductivity_over_relaxation_time_by_axis_1e18_per_ohm_m_s": {"a": {"300 K": 41, "600 K": 41, "900 K": 44}, "c": {"300 K": 17, "600 K": 17, "900 K": 18}}, "undoped_carriers_of_each_sign_per_cm3": {"300 K": 9.5e+19, "600 K": 1.2e+20, "900 K": 1.7e+20}, "fermi_level_below_the_valence_band_top_eV": {"300 K": [0.42, 0.42, 0.48, 0.76], "600 K": [0.44, 0.44, 0.49, 0.76], "900 K": [0.47, 0.47, 0.5, 0.74]}, "conductivity_mass_in_electron_masses": {"300 K": [0.23, 0.23, 0.26, 0.62], "600 K": [0.26, 0.26, 0.29, 0.68], "900 K": [0.32, 0.32, 0.35, 0.74]}, "seebeck_mass_in_electron_masses": {"300 K": [0.14, 0.14, 0.15, 0.51], "600 K": [0.2, 0.2, 0.25, 0.56], "900 K": [0.29, 0.29, 0.34, 0.58]}, "highest_power_factor_over_relaxation_time_1e10_W_per_m_K2_s": {"300 K": 4.4, "600 K": 6.9, "900 K": 6.2}, "doping_at_that_power_factor_per_cm3": {"300 K": 4e+20, "600 K": 6e+20, "900 K": 1e+21}, "seebeck_coefficient_at_that_power_factor_microvolt_per_K": {"300 K": 37, "600 K": 46, "900 K": 40}, "overlap_of_these_bands_eV": 0.53}, "ground_state": {"method": "r²SCAN+rVV10", "program": "dft", "energy_above_hull_meV_per_atom": 5, "magnetic_order": "none"}, "notes_on_the_results": {"notes": ["The undoped crystal's own electrons and holes change the coefficient by 10 μV/K or more up to 10²⁰ per cm³ at 300 K, up to 10²⁰ at 600 K and up to 10²¹ at 900 K, and the second set's often at heavier doping and lower temperature too. Those values, of which some even have their sign reversed, hang on the overlap, and on giving electrons and holes the same relaxation time. r²SCAN can close a real gap. HSE06 gives these bands no gap.", "The bands have an overlap of 0.53 eV, against an overlap of 0.05 eV without spin–orbit coupling. A narrow gap or an overlap can change much with the method, and these results with it.", "The sums count the calculated bands' states within 1.2 eV of the band edges, with BoltzTraP2's limit on the Fermi function's argument (fd._FD_XMAX) set to 60. For the second set, our script finds the mean squared velocity at each energy in bins of 0.005 meV, on up to eight randomly shifted k-meshes.", "BoltzTraP2 interpolated the bands from 4,409 k-points that symmetry leaves distinct, and misses further points near the edges by about 1 meV. The crystal's lattice planes lie up to 13.6 Å apart, so each k-point near a band edge was put on a line of 16 across the zone, at right angles to those planes. As a check, the sums were repeated with lines of half as many, and with a Fourier series that is smoother from one line to the next, and on a coarser mesh of the interpolated bands, each time with other random shifts. That changes the given tables of Seebeck coefficients and conductivities by 1% or less, with a coefficient's size taken as at least 86 μV/K and at most 500.", "If the real crystal has a gap, even HSE06 may leave it too narrow or closed, since the structure was relaxed without one, which can move the bonds that set it.", "The undoped values hang on the overlap, and the coefficient above all on the assumption that electrons and holes have the same relaxation time. At 300, 600 and 900 K the two sets disagree even in its sign, so the bands alone don't settle it.", "The highest power factor is sought among the dopings of 10¹⁷ to 10²¹ per cm³ that give the coefficient the carriers' own sign, and leave the Fermi level within 0.5 eV of the overlap. At 900 K it is still rising at one of those limits. At 300, 600 and 900 K its coefficient is under 100 μV/K in size, so the carriers' own conduction of heat would leave a poor thermoelectric.", "The remaining notes are on the crystal's structure and ground state.", "The ground state's bands, in r²SCAN+rVV10, touch or overlap only slightly, and that functional can close a real gap."]}, "run_times": {"this_property": ["r²SCAN single point, 3 runs (7 atoms): from 4 s (64 k-points) to 12 s (432 k-points) on 4 vCPUs (AMD EPYC), summing to 24 s.", "r²SCAN single point with band energies, 3 runs (7 atoms, 256 k-points): from 14 s (bands at 37 k-points) to 23 s (bands at 113 k-points) on 4 vCPUs (AMD EPYC), summing to 52 s.", "r²SCAN single point with band energies (7 atoms, 256 k-points, bands at 342 k-points): 21 s on 16 vCPUs (AMD EPYC).", "r²SCAN+SOC single point with band energies, 20 runs (7 atoms, 256 k-points): from 39 s (bands at 24 k-points) to 11 min (bands at 235 k-points) on 16 vCPUs, summing to 1.7 h.", "BoltzTraP2, band interpolation and Boltzmann transport, 4 runs (7 atoms, 7 bands): from 70 s (2,213 irreducible k-points) to 3.3 min (4,409 irreducible k-points) on 4 vCPUs, summing to 10 min.", "Together these used 28 vCPU-hours."]}}